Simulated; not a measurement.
{"formula": "Pb2O3", "space_group": "P2_1/c", "property": "a U for most anions' p and metals' d shells, and the gap", "method": {"name": "ACBN0, starting from the crystal as relaxed in r²SCAN", "program": "Octopus 16.4; Quantum ESPRESSO 7.5", "run_in": "PBEsol+U by ACBN0", "as_run": ["Octopus calculated a U, less its J, for each shell below, from its own orbitals and occupations by ACBN0, self-consistently in PBEsol, without spin or spin–orbit coupling and with no atom moved."], "by_quantity": ["band gap: PBEsol with ACBN0's U's"], "in_general": "ACBN0 gives most anions' p shells and most metals' filled or filling d shells a U, from their Hartree–Fock energy, self-consistently in PBEsol without spin–orbit coupling. Its orbitals aren't orthogonalised, which can change gaps by 1 eV. A magnet starts from its ground state's order, and its orbitals' states aren't searched. On 67 crystals, four magnetic, our tests missed measured gaps by 0.5 eV on average, and by up to 2.4. Octopus calculates the U's and the bands, and Quantum ESPRESSO checks the gap with the same U's. Our own scripts read the gaps from them."}, "notes": ["Octopus calculated a U, less its J, for each shell below, from its own orbitals and occupations by ACBN0, self-consistently in PBEsol, without spin or spin–orbit coupling and with no atom moved.", "The band edges were sought on the k-mesh, and at the ground state's own edges and nearest valleys."], "values": {"band_gap_by_ACBN0_in_eV": 1.61, "mean_U_of_the_most_electronegative_anion's_p_shell_by_ACBN0_in_eV": 7.8}, "structure": {"cell": {"a": 7.601, "b": 5.673, "c": 7.879, "beta": 113.02}, "sites": [["Pb", "4e", 0.0871, 0.2457, 0.1165], ["Pb", "4e", 0.3876, 0.7423, 0.8499], ["O", "4e", 0.0629, 0.0697, 0.3584], ["O", "4e", 0.1907, 0.5899, 0.551], ["O", "4e", 0.3677, 0.1272, 0.7621]], "relaxed_in": "r²SCAN", "starting_structure": "a calculated one from the Materials Project"}, "notes_on_the_results": {"notes": ["Hubbard U: Pb1 5d 13.83, Pb2 5d 14.43, O1 2p 8.11, O2 2p 7.75 and O3 2p 7.59 eV. No other shell gets one. A state counts towards a U by its share on that shell, so the U is smaller, often by half, where the shell's band mixes with another.", "Band gap: those U's give 1.61 eV (Quantum ESPRESSO, which checks it, gives 1.61 eV). It is indirect, and the least direct one is 1.78 eV. In plain PBEsol, on the same structure, the gap is 1.12 eV."]}, "run_times": {"this_calculation": ["Octopus, PBEsol ACBN0 self-consistent DFT+U ground state with a second run without U (20 atoms, 16 k-points, 34×46×46 real-space grid): 46 min on 16 vCPUs (AMD EPYC)."]}}